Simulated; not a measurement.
{"step": "SiH2OCH(CH2N(CH3)2)(CH3)* → SiHOCH(CH2N(CH3)2)(CH3)* + H*", "face": "Ni(111)", "about": "Part of a network of reactions for the thermal atomic layer deposition of Ni on itself. The slab was cut from the crystal at rev-vdW-DF2's lattice (a = 3.497 Å), and is 6.1 Å thick, with its lowest 50% of atoms held. It's a magnet in rev-vdW-DF2, with up to 0.7 μB on an atom, and the learned potentials that proposed its structures take no spin. In rev-vdW-DF2's tests of this slab with Cl, CO and an adatom, a finer k-mesh than the energies' moved an energy of adsorption by up to 0.01 eV (0.8%), a wider cell (where the site was the same) by 0.007 eV (0.4%), and more held layers by 0.01 eV (0.6%), where the percentages are of those energies' mean size. r²SCAN+rVV10 makes the clean slab a stronger magnet than rev-vdW-DF2 does (0.81 μB an atom against 0.65), and can stand apart on it: counted from CH₄ and H₂, it puts a C atom 0.48 eV higher, against at most 0.13 on the pure metals without spin.", "method": "Plane-wave PAW DFT in our DFT code. rev-vdW-DF2 made the structures and vibrations, from starts that learned potentials proposed, and r²SCAN+rVV10, optB88-vdW and RPBE are single points on those structures. optB88-vdW is close kin to rev-vdW-DF2, so their agreement shows little, and RPBE has no dispersion, so it binds large fragments too weakly. A star marks what is adsorbed. Each fragment is alone in its cell on a clean face, where a film that grows is crowded and rough. Energies are electronic, with no zero-point energy unless they say so. The slab is Ni64, with its lowest 32 atoms held, in a cell of 0.85 nm² by 25 Å, with a dipole correction. Its k-mesh is 2×2 shifted for structures and 3×3 shifted for energies, which are extrapolated from a Gaussian smearing of 0.2 eV. Each energy had a search for lower electronic states. rev-vdW-DF2's also tested for a magnet, and the other methods have spin only where it found one. Wavenumbers are with the slab held still, so by the reduced mass the stretch of a bond to one of its atoms is too low, by up to about half where that atom is much the lighter. Reactants and products are each at their lowest found, and apart, from runs that aren't among those timed here. Atoms count as bonded within 1.22 times the sum of their covalent radii plus 0.1 Å, and hollows of different stacking aren't told apart.", "search": "The learned potential PET-MAD began 18 scans and 40 guesses with the bonds half made, and refined the lowest, which it also tried at 24 other places. Another learned potential climbed from 32 copies of the lowest tops. DFT tried 4 of the lowest paths, and a lower one may exist. Moves between sites and conformers are taken to be faster than the step. One calculator jumped between all these structures, which is the likely cause of any warning on its trajectory's energy.", "known_errors": ["Against 15 barriers of small molecules on Ru, Rh, Ir and NiAl, derived from measurements (three are those of functionals that match molecular beams, one of them RPBE), the mean absolute error was 0.41 eV (46% of the mean size) in rev-vdW-DF2, 0.50 (55%) in r²SCAN+rVV10, 0.35 (39%) in optB88-vdW and 0.16 (18%) in RPBE. On average rev-vdW-DF2 put the 7 from the gas 0.56 eV (77%) too low, the 5 splittings on the surface 0.29 eV (31%) too low and the 3 recombinations 0.28 eV (22%) too high. In rev-vdW-DF2, 29 differences between them of over 0.2 eV (0.87 on average) were 58% off, and 86% had the right sign. So rev-vdW-DF2 missed our pass mark (0.2 eV and 25%, with differences under 50% off and 85% right in sign). RPBE met it. Trends between faces are barely tested. No measured case had a halogen, a precursor or a large ligand, or was on Mo or a silicide.", "A random 162 steps were searched again on PET-MAD alone, about three times as hard and from another seed. In rev-vdW-DF2 its top was over 0.1 eV lower (about 14% of a typical barrier) in 24, and that much higher in 11. Only 10 of the lower ones were converged saddles that lead to the products, and those were at most 0.5 eV lower.", "As a test of the program alone, VASP made r²SCAN+rVV10 single points on the same structures for 1099 steps of smaller fragments without spin. Its barriers differed from our DFT code's by a mean 0.004 eV (0.6% of their mean size), and by at most 0.03."], "outcome": "The top is a saddle that was converged on DFT's forces, with a negative curvature along its mode. DFT relaxations from its two sides gave the structures before and after it. Those could stop at 0.05 eV/Å, so either may be a shelf and no true minimum.", "top_above_the_reactants_eV": {"rev-vdW-DF2": 0.03, "r²SCAN+rVV10": 0.07, "optB88-vdW": 0.05, "RPBE": 0.04, "range": "0.04 eV, of values near zero (0.04 eV without RPBE)"}, "reaction_energy_eV": {"rev-vdW-DF2": -0.42, "r²SCAN+rVV10": -0.33, "optB88-vdW": -0.4, "RPBE": -0.38, "range": "0.09 eV, 24% of their mean size (0.09 eV without RPBE)", "signs": "agree"}, "rates": {"about": "By transition-state theory, at kT/h over the highest in free energy of the top and the two sides, with no tunnelling, diffusion or count of equivalent paths. Where two fragments meet, a constant is per site, and is to be multiplied by both coverages. The adsorbate's atoms vibrate harmonically on a rigid slab, with imaginary modes and those under 50 cm⁻¹ raised to that, which understates the entropy of what is loosely bound.", "°C": [200, 300, 400], "forward": "In every method its free energy only falls, so it's at the theory's ceiling of kT/h, about 1e13 per s.", "backward": {"rev-vdW-DF2_zero_point_change_to_the_top_eV": -0.05, "rev-vdW-DF2_prefactor_over_the_top_at_300_°C_per_s": "2.4e+13", "log10_rate_constant_per_s": {"rev-vdW-DF2": [8.6, 9.5, 10.1], "r²SCAN+rVV10": [9.5, 10.3, 10.8], "optB88-vdW": [8.8, 9.6, 10.3], "RPBE": [9.0, 9.8, 10.4], "range": [0.9, 0.8, 0.7], "range_without_RPBE": [0.9, 0.8, 0.7]}}}, "in_rev-vdW-DF2": {"apart": {"SiH2OCH(CH2N(CH3)2)(CH3)*": "N to 1 Ni; Si to 3 Ni; H to 1 Ni (×2)", "SiHOCH(CH2N(CH3)2)(CH3)*": "N to 1 Ni; Si to 3 Ni; H to 1 Ni", "H*": "H to 3 Ni"}, "along_the_path": {"before": {"eV_against_the_top_on_the_structures_mesh": -0.03, "parting_Si20–H22_Å": 1.74, "bonded": "N to 1 Ni; Si to 3 Ni; H to 1 Ni (×2)"}, "top": {"eV_against_the_top_on_the_structures_mesh": 0.0, "parting_Si20–H22_Å": 2.05, "bonded": "N to 1 Ni; Si to 3 Ni; H to 1 Ni (×2)"}, "after": {"eV_against_the_top_on_the_structures_mesh": -0.37, "parting_Si20–H22_Å": 3.04, "bonded": "N to 1 Ni; Si to 3 Ni; H to 1 Ni; H to 3 Ni"}}, "at_the_top": {"bonds_to_the_slab_Å": {"N10–Ni(s)": [2.24], "Si20–Ni(s)": [2.15, 2.17, 2.19], "H21–Ni(s)": [1.58], "H22–Ni(s)": [1.52]}, "own_bonds_Å": {"C1–C5": 1.52, "C5–C7": 1.54, "C7–N10": 1.49, "N10–C11": 1.48, "N10–C15": 1.48, "C5–O19": 1.46, "O19–Si20": 1.65, "Si20–H21": 1.74}, "bader_charge_e": 0.42, "bader_charges_e": {"C1": 0.04, "C5": 0.45, "C7": 0.29, "N10": -0.91, "C11": 0.28, "C15": 0.28, "O19": -1.33, "Si20": 1.79}, "work_function_eV": {"clean": 5.33, "with_it": 3.86}, "d_band_centre_of_the_bonded_atoms_when_clean_eV": -1.46, "moment_of_the_cell_μB": {"clean": 41.45, "with_it": 39.83}, "largest_move_of_a_slab_atom_Å": 0.34, "wavenumbers_cm-1": "506i 59 66 89 116 123 158 193 198 226 232 265 271 300 308 329 345 372 399 423 453 480 508 767 825 844 891 896 946 980 1000 1024 1073 1091 1115 1143 1156 1210 1259 1302 1334 1357 1366 1380 1403 1410 1419 1426 1433 1436 1442 1448 1555 1757 2840 2863 2868 2875 2951 2960 2964 2977 2997 3019 3022 3030", "structure_Å": "C1 0.00 0.00 4.65; H2 0.12 1.09 4.57; H3 -0.68 -0.22 5.49; H4 0.98 -0.45 4.87; C5 -0.57 -0.55 3.36; H6 0.09 -0.29 2.51; C7 -0.78 -2.08 3.35; H8 -0.76 -2.45 4.40; H9 -1.78 -2.30 2.94; N10 0.20 -2.88 2.56; C11 1.58 -2.59 3.01; H12 1.85 -1.55 2.78; H13 2.28 -3.25 2.49; H14 1.67 -2.76 4.11; C15 -0.09 -4.29 2.89; H16 0.00 -4.46 3.98; H17 -1.11 -4.55 2.56; H18 0.62 -4.95 2.36; O19 -1.86 0.09 3.15; Si20 -2.34 0.22 1.58; H21 -3.96 -0.40 1.66; H22 -2.73 2.23 1.44; Ni(s) 0.05 -2.66 0.34; Ni(s) -3.76 -0.55 0.10; Ni(s) -2.43 1.73 0.04; Ni(s) -1.13 -0.54 -0.05"}}, "run_times": ["a search for a fragment's poses with the learned potential PET-MAD (86 atoms): 918 s on 16 vCPUs (AMD EPYC).", "a search for a step's saddles with the learned potential PET-MAD (86 atoms): 1,124 s on 16 vCPUs (Intel Xeon).", "rev-vdW-DF2 search for a saddle and its ends in our DFT code, with the learned potential PET-MAD choosing the steps, 2 runs (86 atoms): 1,183 to 1,758 s each on 16 vCPUs (AMD EPYC, Intel Xeon).", "rev-vdW-DF2 relaxation of a slab in our DFT code (64 atoms): 78 s on 16 vCPUs (AMD EPYC).", "rev-vdW-DF2 single point on a slab in our DFT code, with a search for lower electronic states, 3 runs (64 to 86 atoms): 123 to 456 s each on 16 vCPUs (AMD EPYC, Intel Xeon).", "r²SCAN+rVV10 single point on a slab in our DFT code, with a search for lower electronic states, 2 runs (64 to 86 atoms): 406 to 859 s each on 16 vCPUs (AMD EPYC).", "optB88-vdW single point on a slab in our DFT code, with a search for lower electronic states, 2 runs (64 to 86 atoms): 416 to 463 s each on 16 vCPUs (Intel Xeon).", "RPBE single point on a slab in our DFT code, with a search for lower electronic states, 2 runs (64 to 86 atoms): 187 to 255 s each on 16 vCPUs (AMD EPYC, Intel Xeon).", "searches for saddles and their ends with a learned potential, and not DFT (86 atoms): 15 s on one shared H100.", "rev-vdW-DF2 force constants of an adsorbate by finite differences in our DFT code, 4 runs (86 atoms): 671 to 1,772 s each on 16 vCPUs (AMD EPYC, Intel Xeon)."]}